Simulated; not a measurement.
{"material": "amorphous SiO₂/largely crystalline HfO₂ with an oxide layer of 50% C and 50% Gd", "family": "dipole layers between amorphous silica and largely crystalline hafnia", "design": {"dopant": "Gd", "codopant": "C", "share": 50}, "added_cations_1e14_per_cm2": {"C": 3.63, "Gd": 3.63}, "method": "Learned potentials made this structure. NEP89 quenched the two films, and PET-MAD relaxed them, and then, with every mass set to 25 u, melted the middle of the stack at 5000 K, held it at 3200 K for 4.5 ps, cooled it to 1400 K in 9 ps and then to 100 K, and relaxed it. r²SCAN in VASP at 420 eV (PAW, Γ point, dipole correction) then relaxed it for up to 12 steps, towards 0.12 eV/Å. Atoms tagged 0 stayed where the potentials put them, and those tagged 2 moved as one body. A threshold shift is the vacuum step of a blank, which is the same stack with a layer of HfO₂, less this stack's. The learned potential is poor for open 4f shells, so it melted Y in place of Gd, and only the DFT relaxation tells the two apart. There Gd is trivalent, with its 4f electrons held in the core, so their levels are left out of the gap. In trials with C alone, no chain of bonds joined the silica to the hafnia in 12 of 16 cells. The shift of such a cell is that of two separate faces with the oxide between them, and not of a bonded gate stack. About half of the carbon was free CO₂. Our DFT code has no PAW file of Eu, Gd or Yb with 4f in the core, so VASP calculated these cells. The undoped ones are our DFT code's.", "check_against_measurements": "This method missed its check: for six elements, differences between mean shifts were 0.32 V off, where 0.25 was allowed and predicting no change gives 0.44. That supports a large change's direction, and not its size. The other quantities are unchecked. No measured shift was compared for C. Measured with Gd alone, in other stacks: about −0.35 V from a cap of unknown dose, though +0.11 V without the gate's silicon overlayer (Caraveo-Frescas et al., Applied Physics Letters, 2012).", "limits": "There is no silicon channel, gate metal or fixed charge, and the layer was put at the interface by hand. The potentials have no explicit long-range electrostatics. PET-MAD's energies favour large dipoles more than r²SCAN's do, so it probably exaggerates differences between layers. The slab's free faces can set its gap. The melt's height is fixed by an assumed volume for each oxide, which the added thickness mostly repeats.", "note": "This is one small glass. Its step scatters from glass to glass by 0.6 to 1.2 V, depending on the layer, so only the mean of many is a prediction. A state's shares are of its weight inside VASP's PAW spheres, and another division would give other shares.", "zero_of_the_shifts": "The blank only adds HfO₂ to HfO₂, which should shift nothing, yet its vacuum step lies 0.26 ± 0.05 V from that of the stack with no layer, for an unknown cause. So the zero of these shifts is unsure by about that much, and those from the blank were mostly more negative than the measured ones.", "threshold_shift_of_all_cells_V": {"mean": -0.53, "standard_error": 0.09, "cells": 125, "mean_from_the_stack_with_no_layer": -0.276}, "r2SCAN": {"vacuum_step_hafnia_less_silica_eV": -1.501, "slab_gap_eV": 4.279, "highest_filled_state_shares": {"O": 0.94, "Si": 0.01, "Hf": 0.01, "C": 0.0, "Gd": 0.04}, "lowest_empty_state_shares": {"O": 0.14, "Si": 0.0, "Hf": 0.86, "C": 0.0, "Gd": 0.0}, "threshold_shift_V": -0.019, "largest_force_left_eV_per_angstrom": 0.687, "dopants": {"C": {"effective_coordination_number": 2.63, "oxygen_bond_angstrom": 1.255, "share_of_its_oxygens_on_Si": 0.1, "share_of_its_oxygens_on_Hf": 0.4}, "Gd": {"effective_coordination_number": 5.44, "oxygen_bond_angstrom": 2.293, "share_of_its_oxygens_on_Si": 0.12, "share_of_its_oxygens_on_Hf": 0.69}}, "Si_O_Si_bridges": 46, "oxygens_on_one_Si": 4, "O_O_bonds": 0}, "structure_from_the_learned_potentials": {"cell_angstrom": [10.5, 10.5, 30.0], "elements": "O Si O Si O O O Si O O Si Si O O Si Si O Si O Si O O O O O O Si O O Si Si O Si O O O O O O O O O Si O Si Si Si Si O O O O O O O O Si Si O O O O Si Si O O Si O O O O Si O O Hf O Hf O O O O O O O Hf Hf O Hf O O O O O O O O O O O Hf O Hf O O O Hf Hf O Hf O Hf O O O O Hf O O O O O Hf Hf Hf O Hf O Hf O O O O O Hf Hf O Hf Hf Hf O Hf O Hf O C C O O O O O O C O Gd Gd O O O O C O O Gd O Gd", "tags": "1001101011100111000101100011100111001000000110010111100010001011001111101211211111111112221221112222222121112221222121212221111122212112222111221111111111111111111111", "positions_angstrom": [[5.724, 1.268, 12.24], [8.084, 5.656, 6.672], [2.458, 1.23, 7.868], [0.86, 1.614, 11.71], [4.104, 6.195, 10.013], [4.621, 7.228, 5.577], [2.518, 3.242, 9.868], [8.967, 0.831, 7.256], [3.982, 7.465, 12.327], [5.79, 8.236, 10.614], [3.005, 3.587, 11.375], [7.81, 8.662, 6.873], [7.625, 8.585, 8.506], [8.465, 6.413, 10.992], [3.162, 6.512, 11.306], [6.602, 9.2, 9.617], [8.011, 5.58, 8.3], [2.859, 3.557, 5.839], [8.404, 7.239, 6.345], [8.133, 6.824, 12.589], [5.014, 1.647, 7.314], [8.58, 8.382, 12.595], [9.888, 2.054, 11.228], [6.356, 9.006, 6.241], [0.539, 3.223, 8.036], [4.599, 8.04, 8.04], [5.93, 2.542, 11.284], [9.359, 4.242, 10.099], [6.491, 6.826, 12.736], [5.016, 5.669, 5.991], [3.93, 6.607, 8.466], [7.513, 10.07, 10.623], [1.232, 7.393, 9.289], [2.703, 5.084, 11.904], [9.648, 1.973, 6.307], [4.716, 5.544, 7.568], [1.377, 0.76, 10.421], [10.43, 6.488, 9.024], [6.643, 5.344, 5.907], [5.637, 10.237, 8.83], [2.336, 6.854, 8.224], [2.965, 3.714, 7.45], [6.07, 1.26, 8.461], [7.371, 3.21, 11.567], [5.515, 8.006, 12.212], [10.417, 3.417, 6.517], [4.815, 8.59, 6.511], [8.572, 9.777, 11.814], [9.85, 0.458, 8.55], [9.97, 9.827, 11.042], [8.089, 0.324, 12.974], [2.03, 2.601, 12.235], [1.81, 7.239, 10.801], [3.967, 4.629, 5.244], [7.546, 1.38, 7.814], [0.984, 8.976, 9.116], [6.474, 0.336, 13.328], [3.644, 0.997, 6.726], [3.87, 9.921, 6.296], [9.304, 4.615, 6.287], [4.6, 3.427, 11.569], [1.226, 3.705, 5.535], [9.045, 5.746, 9.598], [8.999, 3.412, 11.448], [8.76, 9.914, 6.468], [3.258, 1.998, 5.479], [0.262, 10.279, 9.703], [5.794, 9.355, 13.089], [5.896, 2.222, 9.712], [9.508, 3.948, 12.835], [0.653, 0.683, 13.094], [2.073, 2.758, 8.402], [3.225, 2.361, 19.08], [3.212, 9.117, 22.934], [6.486, 1.731, 16.634], [8.499, 7.73, 21.188], [1.459, 8.003, 23.22], [1.391, 7.814, 21.113], [10.322, 10.365, 18.983], [8.322, 8.175, 16.979], [8.07, 2.838, 16.43], [8.566, 5.396, 20.129], [5.185, 3.19, 17.105], [5.151, 10.475, 20.418], [3.289, 1.041, 20.578], [2.97, 6.424, 20.63], [1.446, 0.026, 20.904], [10.21, 0.09, 24.323], [8.459, 4.187, 24.749], [4.958, 4.187, 24.756], [4.967, 2.56, 21.027], [8.461, 1.381, 24.698], [1.462, 9.441, 24.747], [1.521, 2.517, 21.076], [6.772, 2.562, 19.055], [1.209, 5.258, 20.619], [10.209, 9.117, 22.934], [8.458, 9.439, 24.749], [4.959, 6.63, 24.699], [3.211, 5.337, 24.325], [10.207, 1.34, 22.738], [3.212, 0.086, 24.326], [1.456, 6.631, 24.692], [8.304, 0.022, 20.346], [1.456, 1.383, 24.695], [10.14, 1.234, 20.559], [10.11, 6.544, 20.643], [8.68, 6.145, 13.94], [6.71, 0.088, 24.325], [3.212, 3.867, 22.934], [8.458, 2.752, 23.223], [6.162, 5.372, 19.029], [6.706, 3.868, 22.935], [3.211, 1.34, 22.743], [4.96, 9.438, 24.752], [1.633, 3.641, 19.373], [6.704, 6.591, 22.743], [6.97, 0.224, 17.872], [6.707, 9.119, 22.933], [10.307, 2.699, 19.123], [10.209, 6.589, 22.739], [8.458, 8.002, 23.223], [6.708, 5.336, 24.327], [1.367, 9.135, 19.449], [3.439, 4.873, 19.492], [8.45, 9.596, 18.424], [6.864, 8.102, 19.181], [4.684, 8.801, 19.108], [1.462, 4.189, 24.749], [3.211, 6.59, 22.741], [4.963, 1.381, 24.701], [8.484, 2.448, 21.152], [8.461, 6.628, 24.693], [4.969, 3.595, 19.004], [6.893, 6.629, 20.551], [10.211, 3.865, 22.934], [4.96, 8.0, 23.224], [1.461, 2.751, 23.221], [10.21, 5.337, 24.322], [10.315, 7.673, 18.982], [6.774, 1.28, 20.63], [10.407, 2.019, 14.771], [4.959, 2.75, 23.226], [6.708, 1.342, 22.741], [0.016, 9.999, 16.204], [0.334, 0.986, 14.315], [0.653, 10.388, 15.06], [0.607, 4.986, 15.784], [1.791, 3.559, 17.097], [6.297, 0.929, 14.809], [4.251, 0.569, 16.635], [9.473, 0.038, 16.571], [1.01, 4.509, 16.912], [3.442, 9.534, 15.102], [6.65, 6.865, 17.222], [10.054, 6.94, 16.874], [4.997, 8.194, 17.313], [3.091, 10.134, 19.014], [0.543, 5.108, 18.004], [2.926, 7.66, 19.101], [3.859, 10.28, 15.868], [0.616, 9.003, 16.72], [4.894, 7.435, 20.89], [9.135, 4.174, 14.862], [8.451, 5.455, 16.906], [8.486, 3.856, 18.483]]}, "structure_after_r2SCAN": {"cell_angstrom": [10.5, 10.5, 30.0], "elements": "O Si O Si O O O Si O O Si Si O O Si Si O Si O Si O O O O O O Si O O Si Si O Si O O O O O O O O O Si O Si Si Si Si O O O O O O O O Si Si O O O O Si Si O O Si O O O O Si O O Hf O Hf O O O O O O O Hf Hf O Hf O O O O O O O O O O O Hf O Hf O O O Hf Hf O Hf O Hf O O O O Hf O O O O O Hf Hf Hf O Hf O Hf O O O O O Hf Hf O Hf Hf Hf O Hf O Hf O C C O O O O O O C O Gd Gd O O O O C O O Gd O Gd", "tags": "1001101011100111000101100011100111001000000110010111100010001011001111101211211111111112221221112222222121112221222121212221111122212112222111221111111111111111111111", "positions_angstrom": [[5.682, 1.111, 12.104], [8.084, 5.656, 6.672], [2.458, 1.23, 7.868], [0.837, 1.61, 11.703], [4.097, 6.161, 10.002], [4.621, 7.228, 5.577], [2.523, 3.242, 9.868], [8.967, 0.831, 7.256], [4.075, 7.341, 12.337], [5.848, 8.151, 10.583], [2.986, 3.565, 11.386], [7.81, 8.662, 6.873], [7.625, 8.585, 8.506], [8.572, 6.402, 10.993], [3.17, 6.479, 11.303], [6.599, 9.187, 9.608], [8.011, 5.58, 8.3], [2.859, 3.557, 5.839], [8.404, 7.239, 6.345], [8.271, 6.798, 12.599], [5.014, 1.647, 7.314], [8.644, 8.374, 12.563], [9.843, 2.09, 11.375], [6.356, 9.006, 6.241], [0.539, 3.223, 8.036], [4.599, 8.04, 8.04], [5.875, 2.47, 11.267], [9.265, 4.168, 9.996], [6.618, 6.711, 12.691], [5.016, 5.669, 5.991], [3.93, 6.607, 8.466], [7.519, 10.051, 10.612], [1.236, 7.392, 9.292], [2.692, 5.064, 11.903], [9.648, 1.973, 6.307], [4.716, 5.544, 7.568], [1.338, 0.828, 10.368], [10.43, 6.488, 9.024], [6.643, 5.344, 5.907], [5.637, 10.237, 8.83], [2.336, 6.854, 8.224], [2.965, 3.714, 7.45], [6.07, 1.26, 8.461], [7.316, 3.116, 11.588], [5.604, 7.873, 12.175], [10.417, 3.417, 6.517], [4.815, 8.59, 6.511], [8.586, 9.773, 11.796], [9.85, 0.458, 8.55], [9.986, 9.861, 11.034], [8.073, 0.297, 12.96], [1.988, 2.603, 12.235], [1.838, 7.248, 10.801], [3.967, 4.629, 5.244], [7.546, 1.38, 7.814], [0.984, 8.976, 9.116], [6.442, 0.24, 13.24], [3.644, 0.997, 6.726], [3.87, 9.921, 6.296], [9.304, 4.615, 6.287], [4.567, 3.357, 11.625], [1.226, 3.705, 5.535], [9.06, 5.723, 9.58], [8.914, 3.436, 11.397], [8.76, 9.914, 6.468], [3.258, 1.998, 5.479], [0.266, 10.284, 9.683], [5.873, 9.217, 13.042], [5.855, 2.252, 9.681], [9.326, 4.248, 12.677], [0.725, 0.608, 13.052], [2.073, 2.758, 8.402], [3.004, 2.328, 18.739], [2.996, 9.072, 22.526], [6.247, 1.657, 16.485], [8.274, 7.719, 20.795], [1.244, 7.958, 22.812], [1.162, 7.81, 20.692], [10.073, 10.367, 18.636], [8.066, 8.105, 16.596], [7.834, 2.712, 16.218], [8.365, 5.395, 19.825], [4.949, 3.153, 16.789], [4.919, 10.403, 20.09], [3.057, 0.987, 20.199], [2.735, 6.416, 20.234], [1.231, 0.0, 20.47], [9.994, 0.045, 23.915], [8.243, 4.143, 24.341], [4.742, 4.142, 24.348], [4.769, 2.497, 20.657], [8.246, 1.337, 24.29], [1.246, 9.397, 24.339], [1.31, 2.484, 20.704], [6.474, 2.394, 18.663], [0.981, 5.264, 20.224], [9.993, 9.073, 22.526], [8.242, 9.395, 24.341], [4.743, 6.586, 24.291], [2.995, 5.292, 23.917], [9.991, 1.296, 22.33], [2.996, 0.042, 23.918], [1.241, 6.587, 24.284], [8.124, -0.053, 20.054], [1.24, 1.338, 24.287], [9.943, 1.201, 20.18], [9.899, 6.563, 20.241], [8.824, 6.314, 14.058], [6.494, 0.043, 23.917], [2.996, 3.823, 22.526], [8.242, 2.707, 22.815], [5.982, 5.259, 18.724], [6.49, 3.824, 22.527], [2.996, 1.296, 22.335], [4.744, 9.394, 24.344], [1.435, 3.643, 19.028], [6.488, 6.546, 22.335], [6.794, 0.084, 17.655], [6.491, 9.074, 22.525], [10.136, 2.693, 18.763], [9.993, 6.545, 22.331], [8.242, 7.958, 22.815], [6.492, 5.292, 23.919], [1.143, 9.114, 18.98], [3.241, 4.836, 19.176], [8.27, 9.414, 18.149], [6.648, 8.007, 18.811], [4.472, 8.759, 18.735], [1.246, 4.145, 24.341], [2.995, 6.546, 22.333], [4.747, 1.337, 24.293], [8.248, 2.421, 20.709], [8.245, 6.584, 24.285], [4.73, 3.539, 18.685], [6.687, 6.572, 20.194], [9.995, 3.821, 22.526], [4.744, 7.956, 22.816], [1.245, 2.707, 22.813], [9.995, 5.293, 23.914], [9.979, 7.707, 18.586], [6.559, 1.136, 20.247], [10.296, 2.016, 14.562], [4.743, 2.706, 22.818], [6.492, 1.298, 22.333], [0.073, 9.98, 16.086], [0.39, 1.0, 14.247], [0.875, 10.572, 15.132], [0.517, 4.891, 15.402], [1.63, 3.485, 16.804], [6.149, 0.836, 14.685], [4.044, 0.415, 16.316], [9.393, -0.169, 16.227], [0.936, 4.509, 16.558], [3.435, 9.413, 14.63], [6.428, 6.746, 16.847], [9.834, 6.914, 16.274], [4.791, 8.136, 16.96], [2.9, 10.093, 18.65], [0.551, 5.231, 17.599], [2.713, 7.627, 18.702], [3.765, 10.131, 15.478], [0.7, 9.01, 16.654], [4.674, 7.392, 20.502], [8.991, 4.046, 14.756], [8.336, 5.344, 16.638], [8.209, 3.773, 18.292]]}, "run_times": ["melt and quench of 2 cells with the learned potential PET-MAD, 64 runs (166 atoms): 3,452 to 7,091 s each on 4 vCPUs (AMD EPYC).", "r²SCAN relaxation in VASP, 126 runs (166 atoms): 1,033 to 8,499 s each on 16 vCPUs (AMD EPYC, Intel Xeon).", "HSE06 single point in VASP, 4 runs (166 atoms): 1,476 to 3,916 s each on 16 vCPUs (AMD EPYC)."]}